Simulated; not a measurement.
{"formula": "ZnSnO3", "space_group": "R-3c", "property": "Seebeck coefficient against doping and temperature", "of": {"carriers": "electrons"}, "method": {"name": "Boltzmann equation at a constant relaxation time, on r²SCAN's bands with spin–orbit coupling", "program": "The DFT code and BoltzTraP2 26.3.1", "known_error": "In our only tests with gaps over 1 eV in r²SCAN, on three oxides and TiCoSb, whose gaps reach 2.2 eV, it fell short of all 14 measured coefficients, typically by a third."}, "notes": ["BoltzTraP2 interpolated the bands from 114 k-points that symmetry leaves distinct, and misses further points near the edges by about 1 meV.", "Each mass is that of one parabolic band with as many electrons and the same conductivity or Seebeck coefficient.", "The values without an axis are for grains of all orientations side by side.", "While one sign of carrier conducts, the coefficient depends on how the relaxation time changes with energy, and not on its length. The second set of values has scattering in proportion to the density of states, which in doped crystals missed measurements by more, nearly always falling short, and sometimes had the wrong sign.", "The highest power factor is sought among the dopings of 10¹⁷ to 10²¹ per cm³ that give the coefficient the carriers' own sign, and leave the Fermi level within 0.5 eV of the gap.", "Doping only moves the Fermi level in the static crystal's bands, which is crude at 10²¹ per cm³. Phonon drag and polarons are left out, and whether the crystal can be so doped or so heated isn't calculated.", "The remaining notes are on the crystal's structure and ground state.", "The gap of an oxide of Zn, Cd, In or tetravalent Sn in r²SCAN is often half the real one."], "caution": "Some of these results are doubtful; see the notes after them.", "structure": {"cell": {"a": 5.306, "c": 14.04}, "sites": [["Zn", "6a", 0, 0, 0.25], ["Sn", "6b", 0, 0, 0], ["O", "18e", 0.3611, 0, 0.25]], "relaxed_in": "r²SCAN", "starting_structure": "a calculated one from the Open Quantum Materials Database"}, "values": {"net_doping_per_cm3": [1e+18, 1e+19, 1e+20, 1e+21], "seebeck_coefficient_microvolt_per_K": {"300 K": [-296, -123, -32, null], "600 K": [-386, -198, -63, null], "900 K": [-440, -248, -92, null]}, "seebeck_coefficient_with_scattering_by_density_of_states_microvolt_per_K": {"300 K": [-247, -87, -16, null], "600 K": [-335, -152, -33, null], "900 K": [-387, -197, -52, null]}, "seebeck_coefficient_by_axis_microvolt_per_K": {"a": {"300 K": [-296, -123, -32, null], "600 K": [-386, -198, -63, null], "900 K": [-440, -248, -92, null]}, "c": {"300 K": [-296, -122, -32, null], "600 K": [-386, -197, -63, null], "900 K": [-440, -247, -92, null]}}, "conductivity_over_relaxation_time_1e18_per_ohm_m_s": {"300 K": [0.13, 1.3, 11, null], "600 K": [0.12, 1.2, 11, null], "900 K": [0.12, 1.2, 10, null]}, "conductivity_over_relaxation_time_by_axis_1e18_per_ohm_m_s": {"a": {"300 K": [0.13, 1.3, 11, null], "600 K": [0.13, 1.2, 11, null], "900 K": [0.12, 1.2, 11, null]}, "c": {"300 K": [0.12, 1.2, 10, null], "600 K": [0.12, 1.1, 10, null], "900 K": [0.11, 1.1, 9.8, null]}}, "fermi_level_above_the_conduction_band_bottom_eV": {"300 K": [-0.02, 0.07, 0.33, null], "600 K": [-0.1, 0.04, 0.33, null], "900 K": [-0.2, -0.01, 0.31, null]}, "conductivity_mass_in_electron_masses": {"300 K": [0.22, 0.22, 0.26, null], "600 K": [0.23, 0.23, 0.27, null], "900 K": [0.24, 0.24, 0.27, null]}, "seebeck_mass_in_electron_masses": {"300 K": [0.21, 0.21, 0.23, null], "600 K": [0.22, 0.22, 0.23, null], "900 K": [0.22, 0.22, 0.23, null]}, "highest_power_factor_over_relaxation_time_1e10_W_per_m_K2_s": {"300 K": 1.9, "600 K": 5.2, "900 K": 9.4}, "doping_at_that_power_factor_per_cm3": {"300 K": 9e+18, "600 K": 3e+19, "900 K": 5e+19}, "seebeck_coefficient_at_that_power_factor_microvolt_per_K": {"300 K": -132, "600 K": -133, "900 K": -133}, "gap_of_these_bands_eV": 2.0}, "ground_state": {"method": "r²SCAN", "program": "dft", "energy_above_hull_meV_per_atom": 50, "magnetic_order": "none"}, "notes_on_the_results": {"notes": ["The bands have a gap of 2.00 eV, against a gap of 2.02 eV without spin–orbit coupling.", "Within 0.3 eV of their bottom, the conduction bands have minima at Γ (one valley).", "A null Seebeck coefficient at one doping is where the Fermi level would lie over 0.5 eV beyond the gap, which wasn't calculated.", "The remaining notes are on the crystal's structure and ground state.", "Another structure of this formula, one from the Materials Project in space group R3c, lies 18 meV per atom below the crystal."]}, "run_times": {"this_property": ["r²SCAN+SOC single point with band energies, 3 runs (10 atoms, 108 k-points): from 6 s (bands at 22 k-points) to 11 s (bands at 72 k-points) on 16 vCPUs (Intel Xeon), summing to 26 s.", "BoltzTraP2, band interpolation and Boltzmann transport (10 atoms, 10 bands, 114 irreducible k-points): 14 s on 4 vCPUs (Intel Xeon).", "BoltzTraP2, band interpolation and search for valleys (10 atoms, 10 bands, 114 irreducible k-points): 4 s on 4 vCPUs (Intel Xeon).", "Together these used 8.1 vCPU-minutes."]}}